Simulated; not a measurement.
{"material": "amorphous Ge₂₆Se₇₄", "family": "infrared chalcogenide glasses", "design": {"base": "Se", "second": "Ge", "second_percent": 26, "third": null, "third_percent": 0, "fourth": null, "fourth_percent": 0}, "nominal_atomic_percent": {"Ge": 26.0, "Se": 74.0}, "method": "One cell of this glass, which learned potentials quenched from the melt and DFT then relaxed. One cell's values scatter about the glass's. The melts were cooled under a load, which was chosen to bring six trial glasses near their measured densities. So fast a quench leaves more disorder than a real glass has, and the composition may really crystallise or unmix. VASP then calculated the cells in r²SCAN+rVV10 at one k-point, without spin. A cell counts as relaxed if no force is over 0.15 eV/Å. A learned potential proposes how the ions follow a strain or a field, and directions in which it slides are pinned. That can leave one cell's modulus a fifth too high. The moduli are Voigt's averages, an upper bound. Neighbours are counted within 0.4 Å of the sum of their covalent radii but not across four-membered rings, and their means are over the atoms. The mean bond length averages each kind of bond's median. The formation energy is from the elements' crystals and molecules, whose runs had their own cutoff and k-meshes, with no correction. The electrons' responses are plain r²SCAN's. The spectrum is of independent electrons on a finer mesh, with the empty bands raised by HSE06's shift. Tauc's line is fitted where α is 100,000 to 400,000 per cm. The index is at 1550 nm, from that spectrum alone. The index leaves out the defects' absorption, below the Tauc gap or under 0.25 eV in r²SCAN. A nearly gapless cell's index can be a fifth from the others'.", "check_against_measurements": {"summary": "Against measurements on chalcogenide films and glasses, this method's mean error, and its root-mean-square error in a change, were: density 3% low and 4% (32 cases, and 1 with no value); Young's modulus 14% low and 20% (32 cases); index 7% high and 11% (18 cases); dielectric constant κ 4% high and 24% (8 cases, and 2 with no value); Tauc gap 22% low and 29% (27 cases). Over amorphous materials of all sorts, they were 1% high and 2% for 50 bond lengths, and 1% high and 13% for 53 coordination numbers. Between like materials the Tauc gap did no better than predicting no change. There were too few cases to judge dielectric constant κ. No formation energy or thermal conductivity was compared.", "properties": {"density": {"bar": "met", "least_change_taken_as_resolved": "10%"}, "Young's modulus": {"bar": "missed, with an error in a change of 20%, against a bar of 13% and 44% for predicting no change", "least_change_taken_as_resolved": "22%"}, "refractive index": {"bar": "missed, with an error in a change of 11%, against a bar of 3.5% and 22% for predicting no change", "least_change_taken_as_resolved": "13%"}, "mean bond length": {"bar": "missed, with an error in a change of 2.7% among films, against a bar of 2% and 22% for predicting no change", "least_change_taken_as_resolved": "4%"}, "mean coordination number": {"bar": "missed, with an error in a change of 13% (15% among films), against a bar of 10% and 69% for predicting no change", "least_change_taken_as_resolved": "17%"}}, "failed": {"Tauc gap, between like materials": "an error in a change of 29%, against a bar of 9% and 24% for predicting no change"}}, "atoms_in_the_cell": {"Ge": 26, "Se": 74}, "density_g_per_cm3": 4.047, "youngs_modulus_gpa": 12.267, "mean_coordination": 2.52, "mean_bond_length_angstrom": 2.373, "formation_energy_ev_per_atom": -0.16, "static_dielectric_constant": 6.864, "refractive_index": 2.36, "tauc_gap_ev": 1.94, "bulk_modulus_gpa": 10.83, "shear_modulus_gpa": 4.678, "electronic_dielectric_constant": 5.528, "hse06_gap_between_levels_at_gamma_ev": 2.189, "failures": [], "structure_from_the_learned_potential": {"cubic_cell_side_angstrom": 14.691, "positions_angstrom": {"Ge": [[8.423, 14.313, 3.258], [5.778, 4.976, 12.075], [12.068, 6.973, 6.93], [4.52, 3.804, 8.741], [9.436, 13.737, 10.433], [2.719, 12.231, 6.199], [12.762, 12.134, 10.328], [4.917, 9.617, 5.914], [0.511, 13.054, 8.78], [0.736, 0.464, 14.645], [14.388, 8.947, 11.552], [13.797, 8.862, 0.141], [0.341, 6.747, 8.625], [1.569, 0.719, 6.242], [3.296, 13.125, 0.398], [3.75, 5.57, 0.138], [7.313, 1.717, 9.83], [11.879, 2.847, 3.798], [5.475, 9.579, 8.995], [10.615, 11.716, 4.481], [12.068, 10.249, 2.265], [5.981, 12.793, 1.588], [9.598, 8.645, 6.367], [7.87, 10.271, 11.294], [0.355, 3.835, 0.076], [8.834, 3.186, 3.426]], "Se": [[10.116, 0.22, 8.478], [10.262, 14.092, 4.713], [1.014, 10.525, 12.803], [1.712, 5.412, 13.634], [8.493, 11.753, 9.561], [1.775, 5.607, 7.106], [12.929, 11.396, 4.151], [14.129, 2.758, 12.82], [10.502, 2.4, 1.91], [4.851, 3.523, 0.554], [7.504, 7.544, 6.234], [0.315, 2.424, 5.22], [4.734, 5.734, 10.087], [9.562, 9.882, 12.89], [1.215, 2.192, 1.53], [7.945, 0.396, 11.695], [4.927, 1.776, 9.905], [3.229, 10.579, 4.593], [6.017, 3.765, 6.841], [14.056, 8.242, 7.074], [4.528, 13.715, 6.752], [3.457, 13.445, 12.754], [6.115, 11.132, 7.29], [12.7, 10.976, 0.108], [13.107, 4.882, 1.027], [8.147, 8.38, 14.07], [13.335, 4.706, 3.335], [9.413, 6.435, 14.382], [11.258, 13.245, 11.825], [2.175, 5.505, 3.296], [9.743, 10.547, 2.626], [12.53, 9.784, 10.336], [5.052, 5.155, 5.298], [10.329, 7.667, 8.396], [9.703, 11.008, 6.529], [4.59, 0.024, 1.581], [0.93, 13.382, 5.192], [5.212, 6.83, 13.453], [3.824, 0.989, 5.638], [1.014, 13.073, 0.99], [13.202, 1.008, 4.502], [7.278, 8.385, 9.967], [5.856, 10.712, 12.496], [13.212, 0.907, 13.93], [2.205, 0.765, 12.755], [4.098, 8.201, 7.654], [12.929, 12.865, 8.067], [9.686, 6.376, 2.024], [1.332, 0.556, 8.602], [1.45, 9.148, 0.003], [3.634, 3.787, 3.888], [10.196, 3.426, 5.369], [6.959, 12.518, 3.719], [13.386, 5.266, 9.5], [11.1, 7.583, 4.863], [13.236, 7.464, 13.019], [7.149, 1.571, 3.812], [3.575, 6.935, 2.076], [8.162, 4.726, 11.817], [12.558, 4.688, 7.378], [6.389, 8.52, 4.425], [9.071, 14.389, 0.946], [4.313, 10.79, 10.698], [0.17, 12.866, 11.124], [4.389, 11.126, 1.038], [1.897, 11.207, 8.191], [8.286, 3.888, 9.64], [7.892, 0.621, 7.811], [12.956, 8.05, 2.178], [7.717, 12.684, 14.688], [4.803, 2.962, 12.955], [7.784, 5.209, 2.762], [1.462, 7.848, 10.369], [2.191, 3.61, 8.248]]}}, "structure_relaxed_by_dft": {"cubic_cell_side_angstrom": 14.693, "positions_angstrom": {"Ge": [[8.409, 14.341, 3.272], [5.788, 4.987, 12.043], [12.077, 7.011, 6.953], [4.586, 3.77, 8.678], [9.405, 13.715, 10.45], [2.736, 12.219, 6.199], [12.747, 12.15, 10.35], [4.911, 9.591, 5.923], [0.531, 13.05, 8.775], [0.68, 0.457, 0.004], [14.401, 8.959, 11.548], [13.8, 8.81, 0.128], [0.384, 6.758, 8.611], [1.578, 0.717, 6.229], [3.281, 13.119, 0.393], [3.736, 5.564, 0.112], [7.261, 1.68, 9.836], [11.877, 2.88, 3.847], [5.502, 9.579, 9.026], [10.591, 11.745, 4.447], [12.057, 10.271, 2.203], [5.989, 12.809, 1.55], [9.568, 8.644, 6.386], [7.905, 10.249, 11.323], [0.326, 3.839, 0.137], [8.817, 3.22, 3.442]], "Se": [[10.094, 0.218, 8.509], [10.23, 14.105, 4.763], [0.994, 10.544, 12.835], [1.686, 5.364, 13.634], [8.556, 11.69, 9.568], [1.791, 5.646, 7.04], [12.91, 11.436, 4.095], [14.006, 2.784, 12.91], [10.515, 2.451, 1.937], [4.883, 3.543, 0.526], [7.509, 7.481, 6.226], [0.332, 2.444, 5.223], [4.796, 5.71, 10.003], [9.574, 9.85, 12.95], [1.199, 2.198, 1.57], [7.85, 0.325, 11.696], [4.873, 1.732, 9.878], [3.22, 10.549, 4.588], [6.115, 3.701, 6.812], [14.072, 8.284, 7.1], [4.54, 13.71, 6.742], [3.33, 13.435, 12.74], [6.114, 11.112, 7.294], [12.738, 10.952, 0.041], [13.103, 4.904, 1.118], [8.149, 8.314, 14.078], [13.324, 4.765, 3.432], [9.477, 6.401, 14.401], [11.261, 13.303, 11.832], [2.228, 5.425, 3.283], [9.732, 10.621, 2.555], [12.479, 9.801, 10.42], [5.142, 5.058, 5.223], [10.328, 7.679, 8.424], [9.645, 11.016, 6.477], [4.625, 0.061, 1.462], [0.892, 13.357, 5.252], [5.146, 6.854, 13.39], [3.833, 0.955, 5.588], [1.019, 13.095, 1.085], [13.205, 1.033, 4.536], [7.275, 8.354, 10.011], [5.899, 10.737, 12.499], [13.141, 0.907, 14.018], [2.206, 0.806, 12.868], [4.094, 8.204, 7.686], [12.936, 12.874, 8.079], [9.736, 6.394, 2.046], [1.34, 0.56, 8.595], [1.457, 9.103, 14.676], [3.732, 3.714, 3.787], [10.154, 3.399, 5.416], [6.923, 12.558, 3.71], [13.429, 5.287, 9.488], [11.108, 7.64, 4.879], [13.251, 7.424, 12.974], [7.118, 1.599, 3.787], [3.575, 6.921, 2.065], [8.183, 4.719, 11.842], [12.542, 4.713, 7.382], [6.372, 8.457, 4.434], [9.056, 14.465, 0.963], [4.423, 10.953, 10.658], [0.178, 12.839, 11.131], [4.399, 11.12, 1.029], [1.948, 11.217, 8.221], [8.224, 3.864, 9.663], [7.887, 0.62, 7.798], [12.879, 8.038, 2.158], [7.766, 12.716, 14.693], [4.823, 2.979, 12.923], [7.811, 5.288, 2.825], [1.484, 7.885, 10.363], [2.278, 3.604, 8.062]]}}, "run_times": ["melt and quench on a learned NEP in LAMMPS, and an anneal on PET-MAD-S 1.6, 6 runs (100 atoms): 993 to 1,116 s each on 4 vCPUs (AMD EPYC).", "r²SCAN+rVV10 relaxation in VASP, 6 runs (100 atoms): 371 to 2,393 s each on 16 vCPUs (AMD EPYC, Intel Xeon).", "r²SCAN response to a field in VASP, 4 runs (100 atoms): 1,391 to 3,781 s each on 16 vCPUs (AMD EPYC, Intel Xeon).", "r²SCAN+rVV10 force constants in VASP, 4 runs (100 atoms): 448 to 1,057 s each on 16 vCPUs (AMD EPYC, Intel Xeon).", "r²SCAN+rVV10 elastic constants in VASP, 6 runs (100 atoms): 624 to 1,967 s each on 16 vCPUs (AMD EPYC, Intel Xeon).", "HSE06 levels in VASP, 4 runs (100 atoms): 123 to 212 s each on 16 vCPUs (AMD EPYC, Intel Xeon).", "r²SCAN optical spectrum in VASP, 4 runs (100 atoms): 357 to 948 s each on 16 vCPUs (AMD EPYC, Intel Xeon)."]}